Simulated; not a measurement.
{"material": "amorphous SiO₂/largely crystalline HfO₂ with an oxide layer of 75% Ta and 25% Lu", "family": "dipole layers between amorphous silica and largely crystalline hafnia", "design": {"dopant": "Lu", "codopant": "Ta", "share": 75}, "added_cations_1e14_per_cm2": {"Lu": 1.81, "Ta": 5.44}, "method": "Learned potentials made this structure. NEP89 quenched the two films, and PET-MAD relaxed them, and then, with every mass set to 25 u, melted the middle of the stack at 5000 K, held it at 3200 K for 4.5 ps, cooled it to 1400 K in 9 ps and then to 100 K, and relaxed it. r²SCAN at 500 eV (PAW, Γ point, dipole correction) then relaxed it for up to 12 steps, towards 0.12 eV/Å. Atoms tagged 0 stayed where the potentials put them, and those tagged 2 moved as one body. The undoped stacks' and crystalline oxides' values were calculated beforehand in the DFT code, with the same PAW files. A threshold shift is the vacuum step of a blank, which is the same stack with a layer of HfO₂, less this stack's.", "check_against_measurements": "This method missed its check: for six elements, differences between mean shifts were 0.32 V off, where 0.25 was allowed and predicting no change gives 0.44. That supports a large change's direction, and not its size. The other quantities are unchecked. No measured shift was compared for Lu.", "limits": "There is no silicon channel, gate metal or fixed charge, and the layer was put at the interface by hand. The potentials have no explicit long-range electrostatics. PET-MAD's energies favour large dipoles more than r²SCAN's do, so it probably exaggerates differences between layers. The slab's free faces can set its gap. The melt's height is fixed by an assumed volume for each oxide, which the added thickness mostly repeats.", "note": "This is one small glass. Its step scatters from glass to glass by 0.6 to 1.2 V, depending on the layer, so only the mean of many is a prediction. A state's shares are as the DFT code divides it among the atoms, and another division would give other shares.", "zero_of_the_shifts": "The blank only adds HfO₂ to HfO₂, which should shift nothing, yet its vacuum step lies 0.26 ± 0.05 V from that of the stack with no layer, for an unknown cause. So the zero of these shifts is unsure by about that much, and those from the blank were mostly more negative than the measured ones.", "threshold_shift_of_all_cells_V": {"mean": 0.035, "standard_error": 0.078, "cells": 127, "mean_from_the_stack_with_no_layer": 0.296}, "r2SCAN": {"vacuum_step_hafnia_less_silica_eV": -0.479, "slab_gap_eV": 3.609, "highest_filled_state_shares": {"Si": 0.0, "O": 0.96, "Hf": 0.04, "Ta": 0.0, "Lu": 0.0}, "lowest_empty_state_shares": {"Si": 0.03, "O": 0.37, "Hf": 0.0, "Ta": 0.59, "Lu": 0.01}, "threshold_shift_V": -0.142, "largest_force_left_eV_per_angstrom": 0.113, "dopants": {"Lu": {"effective_coordination_number": 4.46, "oxygen_bond_angstrom": 2.164, "share_of_its_oxygens_on_Si": 0.89, "share_of_its_oxygens_on_Hf": 0.22}, "Ta": {"effective_coordination_number": 4.79, "oxygen_bond_angstrom": 1.917, "share_of_its_oxygens_on_Si": 0.61, "share_of_its_oxygens_on_Hf": 0.29}}, "Si_O_Si_bridges": 37, "oxygens_on_one_Si": 22, "O_O_bonds": 0}, "structure_from_the_learned_potentials": {"cell_angstrom": [10.5, 10.5, 30.0], "elements": "Si O O Si Si O O O O Si O O O Si O Si O Si O O O O Si O Si Si Si Si O O Si O O O Si Si Si Si O O O O Si O O O Si O O O O O O O O Si O O O O O O O O O Si O Si O Si O Si O O O Hf O O Hf O Hf Hf Hf O O Hf Hf O Hf O O O Hf O Hf O O O O O Hf Hf O O Hf O Hf O O O O O O Hf Hf O O Hf O O O O O Hf O Hf O O O Hf O Hf O O O Hf Hf O O Hf O O O O O O O O Ta O O O O Ta Ta O Ta O O Ta O O Lu O O O Ta O Lu O", "tags": "01111010111010101101110001110011001101001000010100111111110111100010000121221121212121122221121111212221221111211112212212112222221221121211212111111111111111111111111111", "positions_angstrom": [[6.169, 8.598, 8.659], [1.625, 6.056, 13.715], [9.824, 3.262, 9.781], [9.884, 3.741, 11.324], [6.393, 3.717, 15.946], [3.147, 6.063, 6.9], [0.015, 8.628, 9.544], [7.966, 6.501, 6.156], [5.434, 8.229, 10.044], [5.947, 8.097, 14.505], [10.479, 0.766, 18.097], [3.481, 0.656, 8.32], [3.861, 4.734, 13.093], [1.668, 5.991, 7.59], [8.51, 4.617, 11.743], [1.436, 3.488, 6.291], [1.86, 3.326, 13.897], [9.85, 0.72, 16.606], [7.749, 8.847, 8.85], [7.556, 1.462, 12.404], [5.026, 1.049, 10.339], [1.102, 7.487, 11.545], [9.06, 3.06, 6.636], [9.16, 4.525, 7.281], [2.323, 1.757, 8.507], [0.743, 7.247, 13.084], [4.676, 6.048, 12.701], [1.411, 7.885, 10.017], [2.502, 4.258, 5.278], [5.231, 5.897, 5.5], [9.002, 8.021, 9.424], [9.709, 6.717, 13.14], [0.892, 1.212, 9.029], [1.892, 6.64, 9.07], [4.077, 8.336, 10.917], [0.986, 4.582, 13.421], [6.396, 6.218, 6.644], [0.498, 10.142, 13.87], [6.425, 4.864, 7.581], [9.197, 1.808, 7.67], [4.555, 8.085, 18.724], [5.918, 7.503, 7.499], [6.14, 3.351, 7.004], [2.119, 2.193, 6.955], [5.834, 2.175, 8.074], [2.976, 2.631, 9.807], [3.899, 4.96, 5.927], [4.165, 9.358, 12.155], [10.445, 3.09, 5.696], [4.702, 3.563, 6.255], [0.212, 0.195, 15.351], [3.89, 1.938, 12.492], [2.762, 8.778, 10.062], [4.827, 7.064, 13.952], [3.927, 6.822, 11.503], [4.218, 2.361, 10.901], [5.293, 3.53, 11.023], [9.12, 0.797, 10.292], [7.493, 2.953, 6.122], [3.086, 6.37, 16.894], [6.258, 5.688, 12.337], [8.411, 7.527, 10.888], [5.758, 4.588, 17.133], [9.209, 6.753, 8.488], [0.376, 6.528, 6.669], [5.028, 0.92, 8.738], [0.675, 4.58, 11.802], [9.854, 1.72, 9.152], [5.696, 10.062, 8.238], [9.309, 6.097, 7.039], [1.32, 4.409, 7.651], [9.027, 1.07, 11.936], [7.344, 10.084, 22.905], [9.019, 8.828, 21.044], [2.09, 2.349, 24.67], [5.595, 3.72, 23.195], [5.823, 9.717, 14.196], [0.202, 9.077, 19.179], [3.846, 6.304, 24.298], [2.183, 8.295, 20.977], [2.094, 3.719, 23.197], [5.6, 9.99, 19.422], [9.094, 8.97, 23.197], [5.589, 0.936, 20.908], [5.597, 5.158, 24.721], [7.304, 2.108, 20.574], [0.27, 7.643, 20.56], [7.343, 7.558, 22.713], [0.346, 6.305, 24.298], [0.341, 7.557, 22.713], [9.094, 7.6, 24.671], [5.531, 8.677, 21.052], [1.782, 10.342, 18.745], [5.596, 10.408, 24.72], [1.927, 5.111, 18.201], [1.682, 1.036, 20.412], [1.054, 4.358, 16.531], [9.05, 3.569, 21.086], [2.091, 7.598, 24.673], [7.827, 4.149, 15.371], [2.093, 8.969, 23.199], [7.346, 6.305, 24.297], [3.839, 7.557, 22.714], [7.23, 5.964, 19.077], [0.344, 1.056, 24.295], [0.344, 10.083, 22.907], [0.363, 2.503, 20.616], [5.611, 6.143, 20.86], [9.42, 2.232, 16.273], [9.199, 5.224, 17.373], [0.34, 2.307, 22.711], [7.323, 8.751, 19.106], [0.366, 3.808, 19.092], [8.946, 4.814, 19.311], [7.321, 7.339, 20.563], [9.094, 10.408, 24.721], [3.838, 2.307, 22.712], [5.627, 4.688, 19.236], [0.346, 4.834, 22.908], [2.095, 10.407, 24.721], [2.193, 3.398, 21.117], [5.592, 2.35, 24.666], [0.907, 6.43, 19.106], [3.975, 7.246, 20.538], [2.097, 5.157, 24.722], [3.845, 1.056, 24.296], [9.091, 2.35, 24.667], [3.844, 4.833, 22.907], [5.592, 7.6, 24.669], [9.094, 3.721, 23.195], [3.422, 9.007, 15.097], [7.345, 1.056, 24.294], [3.844, 10.083, 22.907], [7.176, 0.755, 18.998], [4.24, 2.772, 18.769], [5.594, 8.971, 23.196], [3.74, 1.93, 20.647], [7.34, 2.309, 22.71], [5.522, 3.449, 20.973], [8.904, 10.084, 19.239], [9.095, 5.158, 24.721], [9.165, 6.317, 20.655], [7.345, 4.836, 22.905], [9.948, 2.394, 12.213], [5.654, 3.594, 14.408], [3.673, 0.119, 19.566], [7.335, 7.634, 13.763], [4.147, 1.247, 14.925], [8.048, 6.527, 12.388], [7.393, 3.471, 19.116], [1.939, 0.194, 13.383], [5.811, 8.126, 16.121], [6.199, 2.13, 16.417], [9.752, 4.075, 16.039], [3.751, 10.232, 13.798], [9.196, 1.101, 20.528], [3.716, 3.114, 14.142], [8.584, 10.228, 16.859], [3.62, 5.496, 19.392], [4.118, 1.836, 17.102], [5.006, 0.019, 17.369], [2.359, 8.91, 17.498], [6.73, 3.39, 12.492], [3.591, 3.356, 16.04], [0.732, 8.548, 13.995], [9.784, 10.404, 12.807], [3.838, 8.016, 16.905], [10.083, 4.452, 14.198], [6.636, 0.057, 16.091], [2.445, 1.159, 17.304]]}, "structure_after_r2SCAN": {"cell_angstrom": [10.5, 10.5, 30.0], "elements": "Si O O Si Si O O O O Si O O O Si O Si O Si O O O O Si O Si Si Si Si O O Si O O O Si Si Si Si O O O O Si O O O Si O O O O O O O O Si O O O O O O O O O Si O Si O Si O Si O O O Hf O O Hf O Hf Hf Hf O O Hf Hf O Hf O O O Hf O Hf O O O O O Hf Hf O O Hf O Hf O O O O O O Hf Hf O O Hf O O O O O Hf O Hf O O O Hf O Hf O O O Hf Hf O O Hf O O O O O O O O Ta O O O O Ta Ta O Ta O O Ta O O Lu O O O Ta O Lu O", "tags": "01111010111010101101110001110011001101001000010100111111110111100010000121221121212121122221121111212221221111211112212212112222221221121211212111111111111111111111111111", "positions_angstrom": [[6.169, 8.598, 8.659], [1.528, 6.07, 13.714], [9.804, 3.267, 9.742], [9.832, 3.76, 11.28], [6.274, 3.663, 15.817], [3.147, 6.063, 6.9], [0.007, 8.627, 9.542], [7.966, 6.501, 6.156], [5.441, 8.204, 10.028], [5.876, 8.106, 14.433], [10.401, 0.744, 18.036], [3.481, 0.656, 8.32], [3.732, 4.747, 13.025], [1.668, 5.991, 7.59], [8.459, 4.627, 11.676], [1.436, 3.488, 6.291], [1.726, 3.317, 13.782], [9.805, 0.717, 16.528], [7.749, 8.847, 8.85], [7.504, 1.44, 12.354], [5.017, 1.051, 10.332], [1.125, 7.548, 11.562], [9.06, 3.06, 6.636], [9.16, 4.525, 7.281], [2.323, 1.757, 8.507], [0.682, 7.285, 13.081], [4.61, 6.023, 12.646], [1.408, 7.895, 10.014], [2.502, 4.258, 5.278], [5.231, 5.897, 5.5], [8.996, 8.023, 9.419], [9.65, 6.758, 13.065], [0.892, 1.212, 9.029], [1.892, 6.64, 9.07], [4.065, 8.313, 10.863], [0.891, 4.614, 13.357], [6.396, 6.218, 6.644], [0.453, 10.158, 13.813], [6.425, 4.864, 7.581], [9.197, 1.808, 7.67], [4.423, 7.985, 18.55], [5.918, 7.503, 7.499], [6.14, 3.351, 7.004], [2.119, 2.193, 6.955], [5.834, 2.175, 8.074], [2.978, 2.647, 9.777], [3.899, 4.96, 5.927], [4.18, 9.348, 12.076], [10.445, 3.09, 5.696], [4.702, 3.563, 6.255], [0.216, 0.304, 15.264], [3.805, 1.905, 12.444], [2.762, 8.783, 10.005], [4.758, 7.066, 13.879], [3.893, 6.8, 11.427], [4.198, 2.357, 10.889], [5.28, 3.513, 11.034], [9.103, 0.786, 10.261], [7.493, 2.953, 6.122], [2.952, 6.292, 16.727], [6.198, 5.663, 12.314], [8.371, 7.508, 10.846], [5.65, 4.565, 16.975], [9.209, 6.753, 8.488], [0.376, 6.528, 6.669], [5.028, 0.92, 8.738], [0.615, 4.622, 11.73], [9.854, 1.72, 9.152], [5.696, 10.062, 8.238], [9.309, 6.097, 7.039], [1.32, 4.409, 7.651], [8.982, 1.068, 11.899], [7.215, 9.959, 22.697], [8.892, 8.709, 20.836], [1.962, 2.223, 24.463], [5.466, 3.594, 22.988], [5.758, 9.736, 14.155], [0.059, 8.944, 18.951], [3.717, 6.178, 24.09], [2.055, 8.226, 20.75], [1.965, 3.593, 22.99], [5.468, 9.882, 19.236], [8.965, 8.845, 22.99], [5.481, 0.823, 20.704], [5.468, 5.033, 24.514], [7.172, 1.99, 20.365], [0.147, 7.531, 20.354], [7.214, 7.433, 22.506], [0.217, 6.18, 24.09], [0.212, 7.432, 22.506], [8.965, 7.474, 24.464], [5.402, 8.561, 20.853], [1.664, 10.209, 18.626], [5.467, 10.283, 24.513], [1.827, 4.986, 18.033], [1.564, 0.893, 20.3], [0.918, 4.302, 16.344], [8.932, 3.447, 20.873], [1.962, 7.473, 24.466], [7.693, 4.046, 15.146], [1.964, 8.844, 22.992], [7.217, 6.179, 24.09], [3.71, 7.432, 22.507], [7.113, 5.855, 18.913], [0.215, 0.93, 24.088], [0.215, 9.957, 22.7], [0.226, 2.362, 20.395], [5.483, 6.038, 20.674], [9.254, 2.197, 16.228], [9.038, 5.191, 17.188], [0.211, 2.181, 22.504], [7.194, 8.645, 18.909], [0.228, 3.697, 18.881], [8.816, 4.705, 19.135], [7.195, 7.234, 20.37], [8.965, 10.283, 24.514], [3.709, 2.181, 22.504], [5.497, 4.591, 19.078], [0.217, 4.709, 22.701], [1.966, 10.282, 24.514], [2.056, 3.286, 20.884], [5.463, 2.224, 24.459], [0.813, 6.308, 18.93], [3.844, 7.133, 20.358], [1.968, 5.031, 24.515], [3.716, 0.93, 24.088], [8.962, 2.224, 24.46], [3.716, 4.708, 22.7], [5.463, 7.474, 24.462], [8.966, 3.595, 22.988], [3.338, 8.964, 14.94], [7.216, 0.931, 24.087], [3.715, 9.957, 22.7], [7.044, 0.642, 18.74], [4.14, 2.697, 18.615], [5.465, 8.845, 22.989], [3.605, 1.817, 20.466], [7.211, 2.184, 22.503], [5.408, 3.337, 20.792], [8.778, 9.962, 19.055], [8.966, 5.033, 24.514], [9.052, 6.208, 20.462], [7.216, 4.71, 22.698], [9.885, 2.407, 12.161], [5.493, 3.58, 14.319], [3.551, 0.018, 19.4], [7.268, 7.661, 13.694], [3.998, 1.237, 14.855], [7.986, 6.526, 12.344], [7.266, 3.363, 18.917], [1.878, 0.155, 13.236], [5.723, 8.088, 16.043], [6.086, 2.088, 16.289], [9.617, 4.03, 15.897], [3.691, 10.226, 13.694], [9.036, 0.974, 20.349], [3.576, 3.105, 14.064], [8.599, 10.14, 16.726], [3.498, 5.4, 19.213], [3.963, 1.741, 16.962], [4.858, -0.05, 17.202], [2.252, 8.856, 17.298], [6.723, 3.391, 12.517], [3.434, 3.324, 15.956], [0.637, 8.567, 14.016], [9.723, 10.404, 12.771], [3.721, 7.929, 16.738], [9.953, 4.471, 14.07], [6.608, 0.036, 16.076], [2.292, 1.104, 17.226]]}, "run_times": ["melt and quench of 2 cells with the learned potential PET-MAD, 64 runs (170 atoms): 3,289 to 6,056 s each on 4 vCPUs (AMD EPYC, Intel Xeon).", "r²SCAN relaxation, 127 runs (170 atoms): 133 to 1,243 s each on 16 vCPUs (AMD EPYC, Intel Xeon).", "HSE06 single point, 4 runs (170 atoms): 658 to 1,104 s each on 16 vCPUs (AMD EPYC, Intel Xeon)."]}